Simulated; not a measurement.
{"formula": "La4IrIn3", "space_group": "P4/mmm", "property": "relaxed structure and formation energy", "method": {"name": "r²SCAN", "program": "dft", "known_error": "On alloys and other crystals with few anions or none in our tests, it missed measured formation enthalpies by 0.05 eV per atom and volumes by 1.5% on average. Its competing phases and elements may have used any of our builds. Put on one zero, their energies agreed within 0.13 meV per atom in nine of ten, but about one magnetic run in fifty ended in another state."}, "notes": ["The values with spin–orbit coupling rest on a further run, with no atom moved and the spins started along c. All the others leave it out.", "The hull is built from a list of measured and predicted phases of these elements, in the same method. Most of those were relaxed by a learned potential and then loosely by DFT, which in a few left the potential's cell as it was.", "In our tests the cohesive energies of 22 transition metals missed by 0.4 eV per atom on average, and a compound carries its elements' errors in proportion.", "The states at the Fermi level are averaged over about 0.1 eV.", "A label such as La1 counts that element's sites, in the structure's order.", "The formation energy is relative to double hcp La, fcc Ir and tetragonal In.", "Our list of phases has no other structure of this formula, so none was compared."], "caution": "Some of these results are doubtful; see the notes after them.", "values": {"formation_energy_eV_per_atom": -0.642, "energy_above_hull_meV_per_atom": 67, "cohesive_energy_eV_per_atom": 4.4, "band_gap_eV": 0.0, "states_at_fermi_level_per_eV_per_atom": 0.73, "unenhanced_sommerfeld_coefficient_mJ_per_K2_per_mol_of_atoms": 1.72, "density_g_per_cm3": 7.88, "volume_Å3_per_atom": 28.79, "magnetic_order": "ferromagnetic", "kind_of_order_is_decided_in_this_method": false, "net_moment_μB_per_formula_unit": 0.18, "formation_energy_with_spin_orbit_eV_per_atom": -0.638, "band_gap_with_spin_orbit_eV": 0.0, "states_at_fermi_level_with_spin_orbit_per_eV_per_atom": 0.71, "dimensions_of_bonding": 3, "is_polar": false, "nearest_neighbours_Å": {"La–Ir": 3.09, "La–In": 3.43}, "neighbours": {"La1": "4 Ir at 3.09 Å, 5 La (1 at 3.45 and 4 at 3.63 Å) and 4 In at 3.54 Å", "La2": "8 In (4 at 3.43 and 4 at 3.45 Å) and 4 La at 3.63 Å [cuboctahedron]", "Ir": "8 La at 3.09 Å [cube]", "In1": "8 La at 3.45 Å and 4 In at 3.63 Å [cuboctahedron]", "In2": "8 La (4 at 3.43 and 4 at 3.54 Å) and 4 In at 3.63 Å [cuboctahedron]"}, "shortest_distances_of_other_pairs_Å": {"Ir–Ir": 3.63}, "lowest_mixture_of_other_formulas": [{"formula": "La11Ir4In9", "space_group": "Cmmm", "share_of_atoms": 0.5, "formation_energy_eV_per_atom": -0.75, "structure_is_from": "Alexandria"}, {"formula": "LaIn", "space_group": "I4/mmm", "share_of_atoms": 0.333, "formation_energy_eV_per_atom": -0.66, "structure_is_from": "our own calculations"}, {"formula": "La5Ir2In", "space_group": "I4/mcm", "share_of_atoms": 0.167, "formation_energy_eV_per_atom": -0.686, "structure_is_by_analogy": true}], "energy_above_that_mixture_meV_per_atom": 67}, "structure": {"cell": {"a": 3.627, "c": 17.508}, "sites": [["La", "2g", 0, 0, 0.0985], ["La", "2g", 0, 0, 0.368], ["Ir", "1c", 0.5, 0.5, 0], ["In", "1d", 0.5, 0.5, 0.5], ["In", "2h", 0.5, 0.5, 0.2383]], "relaxed_in": "r²SCAN", "before_relaxation": {"source": "a guess, made by putting other elements into a known structure and scaling its cell", "space_group": "P4/mmm", "cell": {"a": 3.503, "c": 18.65}, "sites": [["La", "2g", 0, 0, 0.0993], ["La", "2g", 0, 0, 0.3677], ["Ir", "1c", 0.5, 0.5, 0], ["In", "1d", 0.5, 0.5, 0.5], ["In", "2h", 0.5, 0.5, 0.237]]}}, "notes_on_the_results": {"notes": ["DFT reaches this structure both by itself and after a learned potential has taken the relaxation's first steps. No distortion of lower symmetry was looked for, except any that an order of spins or orbitals brings, so the crystal may be unstable against one.", "The magnetic order is undecided, since the lowest states are too close to rank with confidence. DFT often gives a metal weak moments that the real one lacks, so this one's may not be real."]}, "run_times": {"relaxation_and_ground_state": ["The learned potential PET-MAD, first guess at the structure, which DFT may not use (8 atoms): 14 s on 4 vCPUs (AMD EPYC).", "r²SCAN single point, 14 runs: from 9 s (8 atoms, 144 k-points, light settings) to 65 s (8 atoms, 392 k-points, spin-polarised) on 4 vCPUs (AMD EPYC), summing to 6.2 min.", "r²SCAN single point, 2 runs (16 atoms, spin-polarised, light settings): 20 s (72 k-points) and 24 s (98 k-points) on 16 vCPUs (AMD EPYC).", "r²SCAN relaxation, 2 runs (8 atoms, 256 k-points, spin-polarised, 5 steps): 22 to 23 s each on 16 vCPUs (AMD EPYC).", "r²SCAN relaxation, 3 runs (8 atoms): from 10 s (64 k-points, 2 steps) to 23 s (196 k-points, 6 steps) on 4 vCPUs (AMD EPYC), summing to 54 s.", "r²SCAN single point with band energies (8 atoms, 392 k-points, bands at 124 k-points, spin-polarised): 23 s on 16 vCPUs (AMD EPYC).", "r²SCAN single point with density of states, 2 runs (8 atoms, 98 k-points, 784-point k-mesh for the density of states, spin-polarised): 21 to 25 s each on 16 vCPUs (AMD EPYC).", "r²SCAN+SOC single point with density of states (8 atoms, 98 k-points, 784-point k-mesh for the density of states): 49 s on 16 vCPUs (AMD EPYC).", "Together these used 85 vCPU-minutes."]}}